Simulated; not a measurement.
{"material": "Ge/Si₀.₆₈₇₅Ge₀.₃₁₂₅ on Si₀.₅Ge₀.₅(001)", "family": "junctions of silicon, germanium and tin", "design": {"substrate": "Si0.5Ge0.5", "face": "001", "first": "Ge", "second": "Si0.6875Ge0.3125"}, "junction": "Ge/Si₀.₆₈₇₅Ge₀.₃₁₂₅ on Si₀.₅Ge₀.₅(001)", "substrate": "Si0.5Ge0.5", "face": "001", "method": "VASP. Each layer is strained to the substrate's lattice and relaxed in r²SCAN+rVV10. Its band edges are HSE06's, plus the shift that spin–orbit coupling gives the valence edge in r²SCAN. A superlattice of the two, relaxed in r²SCAN, lines them up. An alloy's conduction edge is the centre of its lowest unfolded valley. Its valence edge comes from the centre of its cell's three top levels, split again by the standard three-band formula, with its parents' calculated splitting under this strain and the cell's own strength of spin–orbit coupling.", "check_against_measurements": {"summary": "Against 19 measured junctions on (001), the barrier for holes missed by 0.10 eV on average, which passed narrowly. Most were measured by only one laboratory each, 17 have pure silicon as one side, and only three differ in tin, by up to 10%. The four barriers for electrons all join silicon to alloys with at most 35% germanium, so those in germanium-rich or tin alloys are unchecked, as are junctions of germanium with its tin alloys, the (110) face and the gaps.", "properties": {"barrier for holes": {"bar": "met", "least_change_taken_as_resolved": "0.2 eV"}, "barrier for electrons": {"bar": "missed, with only four measured junctions against the six needed, though those were 0.05 eV off on average", "least_change_taken_as_resolved": "0.2 eV"}}}, "limits": "The atoms are at rest and the interfaces abrupt. Each layer is taken as coherent and uniform, whether or not it could be grown so. This method's gaps are mostly too small, by up to about 0.3 eV in cubic III–V compounds, 0.5 in cubic II–VI ones and 0.9 in ZnO, so it can close a narrow gap that is really open. Against the centre of the top levels in cells of 256 atoms, in r²SCAN without spin–orbit coupling, an alloy's valence edge was mostly within 0.04 eV, but up to 0.12 too low in alloys of very unlike anions, whose highest, partly localised level lay up to 0.18 above it. The small cell also mixes the valleys, so the conduction edge can lie 0.3 eV above the cell's lowest level, and is then uncertain by about 0.1.", "definition": "A barrier is the step in energy that a carrier meets in passing from the first layer into the second, as the mean of the superlattice's two interfaces. For electrons it is the second layer's conduction edge less the first's, and for holes the first layer's valence edge less the second's.", "barriers_eV": {"HSE06": {"electrons": -0.421, "holes": 0.559}, "HSE06 with spin–orbit coupling": {"electrons": -0.421, "holes": 0.633}}, "alignment_as_calculated": "of type II, with electrons in the second layer and holes in the first, whose edges lie 0.26 eV apart", "first_layer": {"material": "Ge", "cell": "four atoms", "unstrained_a_by_Vegards_law_A": 5.65, "mean_strain_in_plane_percent": -1.93, "strain_along_growth_axis_percent": 1.45, "mean_tensile_stress_in_plane_GPa": -3.0, "mean_bond_lengths_A": {"Ge–Ge": 2.427}, "band_gap_eV": {"HSE06": 0.778, "HSE06 with spin–orbit coupling": 0.681}, "HSE06_valleys_above_conduction_edge_eV": {"L": [0.0, 0.0, 0.0, 0.0], "Δ": [0.03, 0.03, 0.36], "X": [0.25, 0.25, 0.54], "Γ": [0.27]}, "r2SCAN_splitting_of_top_two_valence_bands_eV": 0.123, "structure_before_relaxing": {"cell_A": [[3.918, 0.0, 0.0], [0.0, 3.918, 0.0], [0.0, 0.0, 5.754]], "symbols": ["Ge", "Ge", "Ge", "Ge"], "positions_A": [[0.0, 0.0, 0.719], [1.959, 0.0, 2.158], [1.959, 1.959, 3.597], [0.0, 1.959, 5.035]]}, "structure_after_relaxing": {"cell_A": [[3.918, 0.0, 0.0], [0.0, 3.918, 0.0], [0.0, 0.0, 5.732]], "symbols": ["Ge", "Ge", "Ge", "Ge"], "positions_A": [[0.0, -0.0, 0.716], [1.959, 0.0, 2.149], [1.959, 1.959, 3.582], [-0.0, 1.959, 5.015]]}}, "second_layer": {"material": "Si0.6875Ge0.3125", "cell": "one special quasirandom structure of 32 atoms", "unstrained_a_by_Vegards_law_A": 5.5, "mean_strain_in_plane_percent": 0.75, "strain_along_growth_axis_percent": -0.79, "mean_tensile_stress_in_plane_GPa": 1.5, "mean_bond_lengths_A": {"Ge–Ge": 2.437, "Si–Ge": 2.401, "Si–Si": 2.365}, "band_gap_eV": {"HSE06": 0.915, "HSE06 with spin–orbit coupling": 0.893}, "HSE06_valleys_above_conduction_edge_eV": {"Δ": [0.17, 0.17, 0.0], "X": [0.25, 0.26, 0.14], "L": [0.72, 0.74, 0.74, 0.73], "Γ": [2.03]}, "splitting_of_top_two_valence_bands_from_its_parents_under_this_strain_eV": 0.075, "small_cells_own_highest_level_above_the_valence_edge_eV": 0.002, "structure_before_relaxing": {"cell_A": [[7.836, 0.0, 0.0], [0.0, 7.836, 0.0], [0.0, 0.0, 10.923]], "symbols": ["Si", "Si", "Ge", "Si", "Ge", "Si", "Si", "Si", "Si", "Si", "Si", "Si", "Si", "Ge", "Si", "Si", "Ge", "Si", "Ge", "Si", "Si", "Si", "Si", "Si", "Si", "Ge", "Ge", "Ge", "Ge", "Ge", "Si", "Si"], "positions_A": [[0.0, 0.0, 0.683], [1.959, 0.0, 2.048], [1.959, 1.959, 3.414], [0.0, 1.959, 4.779], [0.0, 0.0, 6.144], [1.959, 0.0, 7.51], [1.959, 1.959, 8.875], [0.0, 1.959, 10.241], [0.0, 3.918, 0.683], [1.959, 3.918, 2.048], [1.959, 5.877, 3.414], [0.0, 5.877, 4.779], [0.0, 3.918, 6.144], [1.959, 3.918, 7.51], [1.959, 5.877, 8.875], [0.0, 5.877, 10.241], [3.918, 0.0, 0.683], [5.877, 0.0, 2.048], [5.877, 1.959, 3.414], [3.918, 1.959, 4.779], [3.918, 0.0, 6.144], [5.877, 0.0, 7.51], [5.877, 1.959, 8.875], [3.918, 1.959, 10.241], [3.918, 3.918, 0.683], [5.877, 3.918, 2.048], [5.877, 5.877, 3.414], [3.918, 5.877, 4.779], [3.918, 3.918, 6.144], [5.877, 3.918, 7.51], [5.877, 5.877, 8.875], [3.918, 5.877, 10.241]]}, "structure_after_relaxing": {"cell_A": [[7.836, 0.0, 0.0], [0.0, 7.836, 0.0], [0.0, 0.0, 10.913]], "symbols": ["Si", "Si", "Ge", "Si", "Ge", "Si", "Si", "Si", "Si", "Si", "Si", "Si", "Si", "Ge", "Si", "Si", "Ge", "Si", "Ge", "Si", "Si", "Si", "Si", "Si", "Si", "Ge", "Ge", "Ge", "Ge", "Ge", "Si", "Si"], "positions_A": [[0.004, 0.0, 0.672], [1.926, -0.021, 2.037], [1.954, 1.958, 3.399], [0.005, 1.975, 4.795], [0.008, -0.003, 6.162], [1.98, 0.004, 7.54], [1.953, 1.934, 8.893], [0.008, 1.945, 10.236], [0.027, 3.918, 0.64], [1.957, 3.938, 2.014], [1.93, 5.877, 3.378], [0.029, 5.86, 4.774], [0.005, 3.921, 6.114], [1.927, 3.915, 7.533], [1.957, 5.903, 8.886], [0.003, 5.892, 10.23], [3.914, -0.004, 0.679], [5.909, 0.003, 2.017], [5.882, 1.932, 3.423], [3.913, 1.923, 4.789], [3.911, 0.021, 6.182], [5.857, 0.001, 7.535], [5.883, 1.939, 8.897], [3.91, 1.976, 10.217], [3.889, 3.922, 0.645], [5.876, 3.913, 1.993], [5.908, 5.902, 3.399], [3.889, 5.914, 4.767], [3.915, 3.896, 6.132], [5.911, 3.919, 7.527], [5.88, 5.899, 8.891], [3.915, 5.86, 10.211]]}}, "superlattice_before_relaxing": {"cell_A": [[7.836, 0.0, 0.0], [0.0, 7.836, 0.0], [0.0, 0.0, 33.565]], "symbols": ["Ge", "Ge", "Ge", "Ge", "Ge", "Ge", "Ge", "Ge", "Ge", "Ge", "Ge", "Ge", "Ge", "Ge", "Ge", "Ge", "Ge", "Ge", "Ge", "Ge", "Ge", "Ge", "Ge", "Ge", "Ge", "Ge", "Ge", "Ge", "Ge", "Ge", "Ge", "Ge", "Ge", "Ge", "Ge", "Ge", "Ge", "Ge", "Ge", "Ge", "Ge", "Ge", "Ge", "Ge", "Ge", "Ge", "Ge", "Ge", "Si", "Si", "Ge", "Si", "Ge", "Si", "Si", "Si", "Si", "Si", "Si", "Si", "Si", "Ge", "Si", "Si", "Ge", "Si", "Ge", "Si", "Si", "Si", "Si", "Si", "Si", "Ge", "Ge", "Ge", "Ge", "Ge", "Si", "Si", "Si", "Si", "Ge", "Si", "Si", "Si", "Si", "Si", "Ge", "Si", "Ge", "Si", "Si", "Ge", "Ge", "Ge"], "positions_A": [[0.0, 0.0, 0.716], [1.959, 0.0, 2.149], [1.959, 1.959, 3.582], [0.0, 1.959, 5.015], [0.0, 0.0, 6.448], [1.959, 0.0, 7.881], [1.959, 1.959, 9.314], [0.0, 1.959, 10.747], [0.0, 0.0, 12.18], [1.959, 0.0, 13.613], [1.959, 1.959, 15.046], [0.0, 1.959, 16.479], [0.0, 3.918, 0.716], [1.959, 3.918, 2.149], [1.959, 5.877, 3.582], [0.0, 5.877, 5.015], [0.0, 3.918, 6.448], [1.959, 3.918, 7.881], [1.959, 5.877, 9.314], [0.0, 5.877, 10.747], [0.0, 3.918, 12.18], [1.959, 3.918, 13.613], [1.959, 5.877, 15.046], [0.0, 5.877, 16.479], [3.918, 0.0, 0.716], [5.877, 0.0, 2.149], [5.877, 1.959, 3.582], [3.918, 1.959, 5.015], [3.918, 0.0, 6.448], [5.877, 0.0, 7.881], [5.877, 1.959, 9.314], [3.918, 1.959, 10.747], [3.918, 0.0, 12.18], [5.877, 0.0, 13.613], [5.877, 1.959, 15.046], [3.918, 1.959, 16.479], [3.918, 3.918, 0.716], [5.877, 3.918, 2.149], [5.877, 5.877, 3.582], [3.918, 5.877, 5.015], [3.918, 3.918, 6.448], [5.877, 3.918, 7.881], [5.877, 5.877, 9.314], [3.918, 5.877, 10.747], [3.918, 3.918, 12.18], [5.877, 3.918, 13.613], [5.877, 5.877, 15.046], [3.918, 5.877, 16.479], [0.004, 0.0, 17.868], [1.926, 7.815, 19.232], [1.954, 1.958, 20.595], [0.005, 1.975, 21.991], [0.008, 7.833, 23.358], [1.98, 0.004, 24.736], [1.953, 1.934, 26.088], [0.008, 1.945, 27.432], [0.027, 3.918, 17.836], [1.957, 3.938, 19.21], [1.93, 5.877, 20.574], [0.029, 5.86, 21.97], [0.005, 3.921, 23.31], [1.927, 3.915, 24.729], [1.957, 5.903, 26.082], [0.003, 5.892, 27.426], [3.914, 7.832, 17.875], [5.909, 0.003, 19.213], [5.882, 1.932, 20.619], [3.913, 1.923, 21.985], [3.911, 0.021, 23.378], [5.857, 0.001, 24.731], [5.883, 1.939, 26.093], [3.91, 1.976, 27.413], [3.889, 3.922, 17.841], [5.876, 3.913, 19.189], [5.908, 5.902, 20.595], [3.889, 5.914, 21.963], [3.915, 3.896, 23.328], [5.911, 3.919, 24.723], [5.88, 5.899, 26.087], [3.915, 5.86, 27.407], [0.004, 0.0, 28.781], [1.926, 7.815, 30.145], [1.954, 1.958, 31.508], [0.005, 1.975, 32.904], [0.027, 3.918, 28.749], [1.957, 3.938, 30.123], [1.93, 5.877, 31.487], [0.029, 5.86, 32.883], [3.914, 7.832, 28.788], [5.909, 0.003, 30.126], [5.882, 1.932, 31.532], [3.913, 1.923, 32.898], [3.889, 3.922, 28.754], [5.876, 3.913, 30.102], [5.908, 5.902, 31.508], [3.889, 5.914, 32.876]]}, "superlattice_after_relaxing": {"cell_A": [[7.836, 0.0, 0.0], [0.0, 7.836, 0.0], [0.0, 0.0, 33.565]], "symbols": ["Ge", "Ge", "Ge", "Ge", "Ge", "Ge", "Ge", "Ge", "Ge", "Ge", "Ge", "Ge", "Ge", "Ge", "Ge", "Ge", "Ge", "Ge", "Ge", "Ge", "Ge", "Ge", "Ge", "Ge", "Ge", "Ge", "Ge", "Ge", "Ge", "Ge", "Ge", "Ge", "Ge", "Ge", "Ge", "Ge", "Ge", "Ge", "Ge", "Ge", "Ge", "Ge", "Ge", "Ge", "Ge", "Ge", "Ge", "Ge", "Si", "Si", "Ge", "Si", "Ge", "Si", "Si", "Si", "Si", "Si", "Si", "Si", "Si", "Ge", "Si", "Si", "Ge", "Si", "Ge", "Si", "Si", "Si", "Si", "Si", "Si", "Ge", "Ge", "Ge", "Ge", "Ge", "Si", "Si", "Si", "Si", "Ge", "Si", "Si", "Si", "Si", "Si", "Ge", "Si", "Ge", "Si", "Si", "Ge", "Ge", "Ge"], "positions_A": [[0.011, -0.003, 0.695], [1.953, 0.005, 2.155], [1.956, 1.961, 3.585], [-0.002, 1.959, 5.015], [-0.001, -0.001, 6.446], [1.96, 0.0, 7.878], [1.96, 1.959, 9.312], [-0.001, 1.958, 10.744], [-0.002, 0.0, 12.179], [1.958, -0.001, 13.607], [1.956, 1.958, 15.035], [0.01, 1.959, 16.489], [0.006, 3.922, 0.701], [1.958, 3.915, 2.148], [1.959, 5.876, 3.578], [-0.0, 5.878, 5.011], [-0.001, 3.92, 6.446], [1.96, 3.918, 7.878], [1.96, 5.878, 9.312], [-0.002, 5.878, 10.744], [-0.001, 3.918, 12.175], [1.956, 3.918, 13.608], [1.954, 5.878, 15.037], [0.004, 5.877, 16.49], [3.908, 0.023, 0.719], [5.884, -0.001, 2.136], [5.881, 1.96, 3.572], [3.92, 1.96, 5.009], [3.919, 0.0, 6.443], [5.876, -0.0, 7.879], [5.876, 1.959, 9.311], [3.919, 1.959, 10.746], [3.92, 0.0, 12.18], [5.877, 0.001, 13.619], [5.88, 1.963, 15.054], [3.907, 1.979, 16.477], [3.914, 3.898, 0.71], [5.879, 3.92, 2.138], [5.878, 5.878, 3.574], [3.919, 5.877, 5.01], [3.92, 3.918, 6.444], [5.877, 3.919, 7.879], [5.876, 5.877, 9.311], [3.919, 5.877, 10.746], [3.918, 3.918, 12.18], [5.88, 3.917, 13.612], [5.882, 5.872, 15.047], [3.913, 5.856, 16.469], [0.005, 0.001, 17.872], [1.92, 7.815, 19.241], [1.953, 1.956, 20.607], [0.005, 1.974, 22.0], [0.008, 7.833, 23.366], [1.981, 0.004, 24.741], [1.953, 1.933, 26.091], [0.007, 1.943, 27.432], [0.029, 3.916, 17.865], [1.958, 3.938, 19.227], [1.928, 5.879, 20.583], [0.029, 5.861, 21.979], [0.005, 3.921, 23.315], [1.926, 3.914, 24.734], [1.957, 5.903, 26.085], [0.003, 5.894, 27.425], [3.912, 7.831, 17.895], [5.914, 0.004, 19.219], [5.882, 1.93, 20.629], [3.913, 1.92, 21.993], [3.911, 0.021, 23.386], [5.857, 0.001, 24.736], [5.883, 1.938, 26.096], [3.91, 1.975, 27.413], [3.887, 3.922, 17.866], [5.875, 3.912, 19.204], [5.909, 5.903, 20.604], [3.888, 5.917, 21.971], [3.915, 3.895, 23.332], [5.911, 3.919, 24.728], [5.879, 5.899, 26.09], [3.914, 5.86, 27.407], [0.004, -0.0, 28.783], [1.928, 7.816, 30.147], [1.953, 1.965, 31.504], [0.006, 1.963, 32.898], [0.028, 3.918, 28.74], [1.954, 3.938, 30.112], [1.927, 5.87, 31.479], [0.031, 5.873, 32.877], [3.914, 7.832, 28.787], [5.907, 0.004, 30.127], [5.883, 1.938, 31.529], [3.912, 1.957, 32.889], [3.888, 3.921, 28.75], [5.88, 3.912, 30.091], [5.911, 5.895, 31.502], [3.887, 5.882, 32.863]]}, "run_times": ["r²SCAN+rVV10 relaxation of a strained layer in VASP, 2 runs (4 to 32 atoms): 169 to 1,097 s each on 16 vCPUs (AMD EPYC, Intel Xeon).", "r²SCAN and HSE06 levels of a strained layer in VASP, 2 runs (4 to 32 atoms): 235 to 1,644 s each on 16 vCPUs (AMD EPYC).", "r²SCAN levels of a strained layer, without and with spin–orbit coupling, in VASP, 2 runs (4 to 32 atoms): 37 to 534 s each on 16 vCPUs (AMD EPYC).", "r²SCAN relaxation of the superlattice in VASP (96 atoms): 658 s on 60 vCPUs (AMD EPYC)."]}